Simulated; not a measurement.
{"formula": "EuBr2·H2O", "space_group": "Pnma", "property": "refractive index and optical absorption", "method": {"name": "r²SCAN by independent particles, moved to HSE06's gap, without excitons, local fields, phonons or spin–orbit coupling", "program": "dft", "known_error": "We have no test on magnets, and in our tests on 54 other crystals with direct gaps over 1.2 eV, it missed the refractive index measured below the gap by 3% on average."}, "notes": ["The onsets share the error of HSE06's gap. In our tests on three rock-salt chalcogenides of divalent europium, HSE06's gap was 1 to 1.5 eV narrower than the measured one, and we have no test on its other compounds.", "The remaining notes are on the crystal's structure and ground state.", "r²SCAN can make the volume of a compound of divalent Eu 5% too small.", "r²SCAN puts europium's filled 4f states too high, so the real gap may be much wider than r²SCAN's.", "r²SCAN can choose the wrong magnetic order, or give one to a crystal that really has none."], "caution": "Some of these results are doubtful; see the notes after them.", "values": {"refractive_index_at_long_wavelengths": 1.79, "electronic_permittivity": 3.22, "refractive_index_at_589_nm": 1.83, "refractive_index_at_589_nm_by_polarisation": {"along a": 1.81, "along b": 1.84, "along c": 1.83}, "birefringence_at_long_wavelengths": 0.026, "birefringence_at_589_nm": 0.032, "abbe_number": 32, "onset_of_direct_absorption_at_1_per_μm_eV": 3.69, "onset_above_band_gap_eV": 0.22, "onset_of_direct_absorption_at_10_per_μm_eV": 4.55, "direct_absorption_at_589_nm_per_μm": 0, "efficiency_of_an_ideal_solar_cell_0.5_μm_thick_by_direct_absorption_percent": 0.7}, "structure": {"cell": {"a": 11.404, "b": 4.272, "c": 9.178}, "sites": [["Eu", "4c", 0.1882, 0.25, 0.1133], ["O", "4c", 0.1747, 0.25, 0.6124], ["H", "4c", 0.1196, 0.25, 0.6932], ["H", "4c", 0.1252, 0.25, 0.5263], ["Br", "4c", 0.3836, 0.25, 0.8479], ["Br", "4c", 0.3993, 0.25, 0.3846]], "relaxed_in": "r²SCAN", "starting_structure": "a guess, made by putting other elements into another crystal's structure, and relaxing or resizing it with learned potentials"}, "ground_state": {"method": "r²SCAN", "program": "dft", "energy_above_hull_meV_per_atom": 0, "magnetic_order": "ferromagnetic", "kind_of_order_is_decided_in_this_method": false}, "notes_on_the_results": {"notes": ["Every transition is moved up by 1.97 eV, which makes the least direct gap 3.47 eV, as in HSE06. That is also its band gap.", "The transition across r²SCAN's least direct gap, at Γ, is weak: its Kane energy 2|p|²/m is 0.11 eV, as a mean over polarisations (0.04 along a, 0.22 along b and 0.06 along c). Several states lie at each end, and the Kane energy is summed over those at one end. No transition at that point up to 3.0 eV higher has a mean Kane energy of 1 eV.", "Some polarisation reaches 1 per μm at 3.56 eV, and at 3.95 eV all of them do, a spread of 0.38 eV. By axis, it is first reached at 3.95 eV along a, 3.56 eV along b and 3.91 eV along c.", "Up to 10 eV, the mean ε₂, smoothed by 0.1 eV, has peaks of 1.2 at 4.8 eV and 6.9 at 9.4 eV.", "The shift exceeds the gap that it corrects, so the strength of the absorption near the edge is uncertain. Where that absorption is strong, the index is uncertain too, even at long wavelengths. In a magnet one shift for all transitions is crude, and those within an ion's own shell, which colour many such crystals, are missing. r²SCAN misplaces the f levels of Eu, so the transitions from or to them are unreliable.", "The remaining notes are on the crystal's structure and ground state.", "The magnetic order is undecided, since the lowest states are too close to rank with confidence.", "The gap depends on the order: in r²SCAN and on the same k-points, another state, with opposed spins and no net moment, has a gap that is 0.14 eV wider."]}, "run_times": {"this_property": ["HSE06 single point with band energies (24 atoms, 20 k-points, bands at 7 k-points, spin-polarised): 69 s on 16 vCPUs (Intel Xeon).", "r²SCAN single point with independent-particle optics (24 atoms, 80 k-points, 20-point k-mesh for the optics, 228 bands, k·p interpolation between the k-points, spin-polarised): 97 s on 16 vCPUs (Intel Xeon).", "r²SCAN single point with independent-particle optics (24 atoms, 80 k-points, 1 k-point for the optics, 86 empty bands, spin-polarised): 99 s on 16 vCPUs (Intel Xeon).", "Together these used 71 vCPU-minutes."]}}